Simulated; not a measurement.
{"formula": "Ge", "space_group": "Fd-3m", "property": "point defect", "of": {"defect": "interstitial Ti"}, "method": {"name": "r²SCAN supercell at one k-point, searched from several starting structures in PBEsol, corrected for its size, and set against HSE06's band edges, with the energies of the states that are stable or nearly so from a larger supercell of 128 atoms", "program": "VASP 6.6.1, with our DFT code for the band edges and the permittivity, and pydefect 0.10.1 for the correction", "known_error": "Twenty-nine levels of Ti to Cu, nearly all in tetrahedral semiconductors, were 0.2 eV from measured ones on average, but both in gaps of over 3.5 eV were 0.8 too high; formation energies were 0.5 eV off for Schottky and Frenkel pairs, nearly all in halides, and a like calculation of neutral oxygen vacancies was 0.8 eV off; those tests had no larger supercell. This method failed a later check on impurities in Ge, which was that check's only host with a gap under 1 eV. It missed 7 of 21 measured levels, and we allowed at most a fifth. With each missed one put at a band edge, it was off by 24% of the gap on average, and a guess of mid-gap by 23%. That leaves out 9 more, which it hadn't settled or hadn't been run for."}, "notes": ["Each charge's spin was chosen at a k-point that splits degenerate levels, and in PBEsol unless another came close there, so a higher one may be the true one. Only its likeliest places were calculated, so a lower one may have been missed. Only the nearest neighbours are listed, so longer bonds may be left out."], "caution": "Some of these results are doubtful; see the notes after them.", "structure": {"origin_choice": 2, "cell": {"a": 5.673}, "sites": [["Ge", "8a", 0.125, 0.125, 0.125]], "relaxed_in": "r²SCAN", "starting_structure": "a measured one from the Crystallography Open Database"}, "values": {"host_band_gap_eV": 0.77, "stable_charges": null, "transition_levels": [{"charges": "+2/+1", "above_valence_band_eV": 0.12, "below_conduction_band_eV": 0.64}, {"charges": "+1/0", "above_valence_band_eV": null, "below_conduction_band_eV": null}], "formation_energy_with_fermi_level_at_valence_band_top_eV": {"+3": 3.05, "+2": 2.68, "+1": 2.8, "0": null}, "formation_energy_with_fermi_level_in_mid_gap_eV": 3.18, "growth_for_these_energies": {"favours_the_defect": "most", "chemical_potentials_from_elements_at_0_K_eV": {"Ti": -1.33}, "in_equilibrium_with": ["elemental Ge", "solid Ti₅Ge₄ from the Materials Project"]}, "unpaired_electrons": {"+2": 2, "+1": 3}}, "ground_state": {"method": "r²SCAN", "program": "our DFT code", "energy_above_hull_meV_per_atom": 0, "magnetic_order": "none"}, "notes_on_the_results": {"notes": ["Charges from +4 to −4 were calculated, in a supercell of 54 atoms whose images lie 12.0 Å apart. There, at one mean-value k-point, away from Γ, VASP relaxed 23 defect structures with PBEsol, and then, with r²SCAN, the best at each charge that the defect held. A relaxation stops, often at its first step in the second functional, once it is predicted to gain under 4 meV more in the first or 8 meV in the second, and that gain is counted. One that runs out of steps may have up to 50 meV left. The size correction (after Kumagai and Oba) uses a static permittivity of 17.5. Across a direct gap of only 0.37 eV that permittivity may be too large, and so the correction too small.", "Aligned by the mean electrostatic potential, HSE06's valence-band top lies 0.12 eV below r²SCAN's, and its conduction-band bottom 0.24 eV above r²SCAN's, whose gap is 0.41 eV with the supercell's settings. Unless it is said below, a deep level stays put while those edges move, so its depth changes by that edge's shift.", "With r²SCAN, VASP also relaxed the states that are stable or nearly so in a larger supercell, of 128 atoms whose images lie 16.0 Å apart, and corrected them likewise. That changed their energies by +0.02 eV at +2 and −0.03 eV at +1. The results include those changes, while the structures and the energy of any state that wasn't run there are the first cell's. Counting from the valence-band top, the first cell alone gave (+2/+1) at 0.17 eV; (+1/0) not settled.", "Not every state passed its checks in the larger supercell: at a charge of 0, a carrier that was held in the first cell didn't stay localised there. So that cell gives no settled energy at a charge of 0. Any figure for that charge is only rough, and takes its change from the nearest states that passed, as −0.03 eV at 0. That leaves the list of stable charges and the level (+1/0) unsettled.", "The level (+1/0) isn't given: a further electron may well be held like the one before it, but this method can't show how deeply. It isn't known whether the defect can turn negative.", "At a charge of +2, with two unpaired electrons and 82% of the atoms' spin on one Ti, it has 10 Ge at 2.56 to 2.97 Å. At a charge of +1, with three unpaired electrons and 76% of the atoms' spin on one Ti, it has 10 Ge at 2.55 to 2.92 Å.", "These energies put the crystal 1 meV per atom above its competing phases of other formulas, which is within the functional's error, so it is taken as level with them, which narrows the chemical potentials' range or fixes them. From its element at 0 K, whatever else that would form, it costs 1.33 eV less.", "Where Ti has a partly filled d or f shell, its levels are less sure, since r²SCAN misplaces such a shell. That near the valence-band top, and at so high a charge, (+2/+1) may not lie in the gap at all, given the error of the correction for the cell's size.", "These further numbers aren't settled. By r²SCAN's own states, at +4, +3, +2, +1, 0, −1, −2, −3 and −4, (+1/0) lies 0.12 eV inside the conduction band.", "These numbers aren't settled, and are only for information. The charges that came out stable are +2, +1 and 0. With the Fermi level at the valence-band top, the formation energy came out at 3.56 eV or less at a charge of 0 and 6.81 eV at −2. A bound isn't a run's energy, but that of the next charge with a weakly bound carrier added.", "With the Fermi level at the valence-band top, the formation energy is 3.97 eV at a charge of +4, 4.79 eV at −1, 8.14 eV at −3 and 9.27 eV at −4. By these runs those charges are never stable, and in a larger cell the defect may not keep them.", "The remaining notes are on the crystal's structure and ground state.", "In r²SCAN, a gap as narrow as this crystal's is often half the real one, or less."]}, "run_times": {"this_property": ["Our DFT code, r²SCAN single point (2 atoms, 6×6×6 k-mesh): 4 s on 4 vCPUs (Intel Xeon).", "Our DFT code, HSE06 single point with band energies (2 atoms, 7×7×7 k-mesh, bands at 3 k-points): 10 s on 16 vCPUs (AMD EPYC).", "Our DFT code, r²SCAN single point with band energies (2 atoms, 7×7×7 k-mesh, bands at 4 k-points): 5 s on 4 vCPUs (Intel Xeon).", "Our DFT code, r²SCAN DFPT Γ-point phonons, permittivity and Born charges with their ground state (2 atoms, 9×9×9 k-mesh, further k-points of its own for the field's response): 20 s on 4 vCPUs (Intel Xeon).", "pydefect, finite-size charge corrections, 32 runs: 1 to 4 s each on 4 vCPUs (AMD EPYC), summing to 99 s.", "Its runs, timed or not, include those on the perfect crystal, and any on an element, but not those behind its hull of competing phases."]}}